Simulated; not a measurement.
{"material": "Pd on 4H-SiC(000-1)", "family": "contacts to silicon carbide", "design": {"semiconductor": "4H-SiC", "face": "(000-1)", "contact": "Pd"}, "name": "Pd on 4H-SiC(000-1)", "semiconductor": "4H-SiC", "semiconductor_face": "(000-1)", "contact": "Pd", "contact_structure": "fcc", "contact_space_group": "Fm-3m", "spin": "none, so any magnetic order is left out", "terminating_element": null, "segregated_element": null, "method": "Periodic cells of alternating semiconductor and contact, each with two interfaces and its own orientation of the contact, which takes the strain. The learned potential PET-MAD chose each cell's endings and arrangement. Our DFT code then relaxed all but the semiconductor's middle in r²SCAN (PAW, 480 eV). A barrier joins r²SCAN's Fermi level to the bulk's HSE06 band edges through the electrostatic potential in that middle, with spin–orbit coupling in the valence edge. It is the named face's, and the interface energy is the mean of that face's and the opposite one's. The interface energy is against the bulk semiconductor and the strained contact, whose strain energy is the learned potential's, at the chemical potentials given, which are in the middle of any range that is left free, and against the pure element for any added atoms. That with no reservoir has each cell at the potentials that favour it least, of those that the two crystals allow. A relaxation has settled once its forces are under 0.12 eV/Å and the next step promises under 0.03 eV, or once they are under 0.35 eV/Å and two steps have gained under 0.03 eV.", "check_against_measurements": {"summary": "This method failed its comparison with measurements on such contacts. Against 8 published barriers of cleanly laid or reacted contacts on bare 6H-SiC, it was 0.39 eV off (root mean square), and 0.18 eV too high on average. Seven more, on oxygen-covered 3C-SiC, were 0.71 eV too low. Over all 15, the difference between two contacts was 0.51 eV off, which is worse than the 0.41 eV of predicting none, and had the right sign in only 12 of 23 pairs that differ by 0.2 eV or more. Most compounds, and interface energies, are unchecked. The calculated gaps are 0.11 to 0.14 eV under the measured ones in Hara's thesis (Kyoto University). So these values are this method's, and aren't known to be a real contact's.", "properties": {}}, "notes": ["on this polar face the barrier is rough, as the potential's slope in the semiconductor's middle is followed in a straight line to the face", "every interface is clean and at 0 K; the search lets the outer 3 to 4 Å of each crystal mix, which for a reactive metal can take up most or all of the contact, as that may be only 11 Å thick", "the search is short and can miss the lowest arrangement, and the barriers have no image lowering or band bending", "the k-mesh is shifted to leave out the zone's centre, so states at a band's very edge aren't sampled; a negative barrier means that the Fermi level lies in the band, and its size is rough", "VASP supplied the band edges' small steps from the k-mesh to the true extrema, and the spin–orbit shift", "the search could add or remove outer atoms, so the element that meets the contact needn't be the one that usually ends this face"], "caution": "Some of these results are doubtful; see the notes after them.", "electron_barrier_eV": 0.98, "hole_barrier_eV": 2.15, "hse06_band_gap_eV": 3.14, "interface_energy_J_per_m2": -0.43, "interface_energy_with_no_reservoir_J_per_m2": 0.13, "values_are": "means over the cells", "cells_without_a_result": 0, "barrier_standard_error_eV": 0.16, "barrier_standard_error_is": "from the 0.27 eV by which such a contact's cells usually scatter", "chemical_potentials_against_the_elements_eV": {"Si": -0.36, "C": -0.36, "Pd": 0.0}, "cells": [{"contact_face": "(111)", "contact_strains_percent": [-3.6, -3.6], "area_angstrom2": 24.6, "formula": "C24Pd23Si30", "electron_barrier_eV": 1.24, "hole_barrier_eV": 1.9, "interface_energy_J_per_m2": -0.87, "rough_electron_barrier_at_the_opposite_face_eV": 1.23, "k_mesh": [6, 6, 1], "largest_force_eV_per_angstrom": 0.091, "relaxation_settled": true, "thickest_mixed_layer_angstrom": 2.2, "contact_atoms": 23, "contact_atoms_over_3.6_angstrom_from_the_semiconductors": 8, "structure_from_the_learned_potential": {"lattice_angstrom": [[4.614, 2.664, 0.0], [-4.614, 2.664, 0.0], [-3.112, 1.497, 37.867]], "species": ["Pd", "Pd", "Pd", "Si", "Si", "Pd", "Pd", "Pd", "Pd", "Si", "Si", "Si", "C", "C", "C", "Si", "Si", "Si", "C", "C", "C", "Si", "Si", "Si", "C", "C", "C", "Si", "Si", "Si", "C", "C", "C", "Si", "Si", "Si", "C", "C", "C", "Si", "Si", "Si", "C", "C", "C", "Si", "Si", "Si", "C", "C", "C", "Si", "Si", "Si", "C", "C", "C", "Si", "Si", "Si", "Pd", "Pd", "Pd", "Pd", "Si", "Pd", "Pd", "Pd", "Pd", "Pd", "Pd", "Pd", "Pd", "Pd", "Pd", "Pd", "Pd"], "cartesian_positions_angstrom": [[-1.31, 1.861, -15.705], [1.56, 2.362, -15.784], [-0.208, 4.57, -16.086], [0.342, 0.882, -14.378], [-1.693, 3.76, -14.389], [-3.19, 1.531, -13.809], [3.49, 2.752, -12.636], [-0.522, 2.709, -12.659], [1.504, 0.987, -12.142], [4.596, 2.665, -10.41], [-1.506, 2.658, -10.42], [1.543, 2.666, -10.421], [3.074, 3.559, -9.773], [0.023, 3.555, -9.783], [-3.065, 3.544, -9.75], [-1.536, 0.896, -7.872], [0.011, 3.558, -7.868], [-3.071, 3.553, -7.859], [-1.531, 4.447, -7.265], [0.004, 1.78, -7.258], [1.546, 4.444, -7.251], [-0.003, 1.778, -5.353], [1.538, 4.438, -5.353], [-1.538, 4.444, -5.354], [1.538, 0.887, -4.729], [-1.54, 0.89, -4.724], [0.002, 3.555, -4.728], [1.538, 0.888, -2.832], [-1.538, 0.888, -2.832], [0.0, 3.552, -2.832], [-1.538, 2.664, -2.209], [0.0, 0.0, -2.209], [1.538, 2.664, -2.209], [-1.538, 2.664, -0.315], [0.0, 0.0, -0.315], [1.538, 2.664, -0.315], [1.538, 0.888, 0.315], [-1.538, 0.888, 0.315], [0.0, 3.552, 0.315], [1.538, 0.888, 2.203], [-1.538, 0.888, 2.203], [0.0, 3.552, 2.203], [0.0, 1.776, 2.826], [1.538, 4.44, 2.826], [-1.538, 4.44, 2.826], [-0.001, 1.784, 4.72], [1.538, 4.449, 4.716], [-1.54, 4.445, 4.716], [1.537, 0.896, 5.361], [-1.543, 0.891, 5.352], [0.0, 3.564, 5.351], [3.077, 3.545, 7.236], [0.008, 3.559, 7.234], [-3.07, 3.552, 7.253], [-0.002, 0.0, 7.881], [1.539, 2.671, 7.878], [-1.525, 2.66, 7.842], [-0.034, 0.318, 9.753], [-1.186, 2.46, 9.688], [1.241, 2.536, 9.745], [-2.725, 3.357, 11.086], [2.75, 3.387, 11.316], [-0.017, 3.91, 11.324], [0.231, 1.602, 12.883], [-1.834, 2.745, 13.24], [-3.052, 0.932, 14.082], [3.761, 2.072, 14.031], [1.507, 0.839, 15.153], [-0.775, 2.171, 15.294], [-1.908, 2.891, 17.609], [0.33, 1.474, 17.641], [0.373, 4.213, 16.678], [2.654, 2.824, 16.658], [-3.075, 3.503, 19.905], [-0.793, 2.162, 20.081], [-0.757, 4.832, 19.42], [1.552, 3.503, 19.065]]}, "structure_relaxed_in_r2scan": {"lattice_angstrom": [[4.614, 2.664, 0.0], [-4.614, 2.664, 0.0], [-2.865, 1.808, 37.896]], "species": ["Pd", "Pd", "Pd", "Si", "Si", "Pd", "Pd", "Pd", "Pd", "Si", "Si", "Si", "C", "C", "C", "Si", "Si", "Si", "C", "C", "C", "Si", "Si", "Si", "C", "C", "C", "Si", "Si", "Si", "C", "C", "C", "Si", "Si", "Si", "C", "C", "C", "Si", "Si", "Si", "C", "C", "C", "Si", "Si", "Si", "C", "C", "C", "Si", "Si", "Si", "C", "C", "C", "Si", "Si", "Si", "Pd", "Pd", "Pd", "Pd", "Si", "Pd", "Pd", "Pd", "Pd", "Pd", "Pd", "Pd", "Pd", "Pd", "Pd", "Pd", "Pd"], "cartesian_positions_angstrom": [[-1.354, 2.043, -15.526], [1.49, 2.379, -15.938], [-0.281, 4.708, -16.156], [0.332, 0.901, -14.415], [-1.707, 4.062, -14.398], [-3.354, 1.459, -13.805], [3.425, 2.787, -12.559], [-0.736, 2.688, -12.738], [1.396, 1.048, -12.222], [4.63, 2.648, -10.398], [-1.46, 2.651, -10.441], [1.583, 2.658, -10.411], [3.106, 3.555, -9.752], [0.056, 3.549, -9.763], [-3.022, 3.523, -9.766], [-1.518, 0.884, -7.863], [0.031, 3.546, -7.872], [-3.047, 3.539, -7.873], [-1.514, 4.432, -7.251], [0.027, 1.768, -7.253], [1.561, 4.434, -7.24], [0.014, 1.772, -5.354], [1.55, 4.437, -5.348], [-1.525, 4.435, -5.353], [1.549, 0.886, -4.721], [-1.526, 0.885, -4.722], [0.011, 3.548, -4.722], [1.538, 0.888, -2.832], [-1.538, 0.888, -2.832], [0.0, 3.552, -2.832], [-1.538, 2.664, -2.209], [0.0, 0.0, -2.209], [1.538, 2.664, -2.209], [-1.538, 2.664, -0.315], [0.0, 0.0, -0.315], [1.538, 2.664, -0.315], [1.538, 0.888, 0.315], [-1.538, 0.888, 0.315], [0.0, 3.552, 0.315], [1.538, 0.888, 2.203], [-1.538, 0.888, 2.203], [0.0, 3.552, 2.203], [0.0, 1.776, 2.826], [1.538, 4.44, 2.826], [-1.538, 4.44, 2.826], [-0.001, 1.774, 4.723], [1.537, 4.439, 4.719], [-1.541, 4.436, 4.719], [1.537, 0.884, 5.36], [-1.541, 0.882, 5.349], [-0.0, 3.553, 5.349], [3.071, 3.54, 7.234], [0.001, 3.55, 7.235], [-3.075, 3.544, 7.255], [-0.009, -0.008, 7.874], [1.533, 2.663, 7.873], [-1.53, 2.65, 7.848], [-0.032, 0.317, 9.745], [-1.196, 2.455, 9.693], [1.239, 2.517, 9.742], [-2.743, 3.348, 11.112], [2.759, 3.374, 11.315], [-0.015, 3.893, 11.31], [0.229, 1.614, 12.897], [-1.813, 2.775, 13.246], [-3.048, 0.967, 14.05], [3.749, 2.091, 14.031], [1.494, 0.859, 15.162], [-0.798, 2.183, 15.309], [-1.951, 2.863, 17.645], [0.324, 1.491, 17.652], [0.376, 4.196, 16.656], [2.666, 2.812, 16.645], [-3.109, 3.478, 19.975], [-0.821, 2.132, 20.115], [-0.764, 4.792, 19.298], [1.544, 3.453, 19.083]]}}, {"contact_face": "(111)", "contact_strains_percent": [-1.8, -1.8], "area_angstrom2": 57.4, "formula": "C56Pd50Si66", "electron_barrier_eV": 0.73, "hole_barrier_eV": 2.4, "interface_energy_J_per_m2": -0.18, "rough_electron_barrier_at_the_opposite_face_eV": 1.74, "k_mesh": [4, 4, 1], "largest_force_eV_per_angstrom": 0.075, "relaxation_settled": true, "thickest_mixed_layer_angstrom": 1.3, "contact_atoms": 50, "contact_atoms_over_3.6_angstrom_from_the_semiconductors": 23, "structure_from_the_learned_potential": {"lattice_angstrom": [[6.152, 5.327, 0.0], [-7.689, 2.664, 0.0], [-1.346, 1.956, 35.839]], "species": ["Pd", "Pd", "Pd", "Pd", "Pd", "Pd", "Pd", "Pd", "Pd", "Si", "Si", "Pd", "Pd", "Pd", "Pd", "Pd", "Pd", "Pd", "Si", "Si", "Si", "Si", "Si", "Si", "Si", "C", "C", "C", "C", "C", "C", "C", "Si", "Si", "Si", "Si", "Si", "Si", "Si", "C", "C", "C", "C", "C", "C", "C", "Si", "Si", "Si", "Si", "Si", "Si", "Si", "C", "C", "C", "C", "C", "C", "C", "Si", "Si", "Si", "Si", "Si", "Si", "Si", "C", "C", "C", "C", "C", "C", "C", "Si", "Si", "Si", "Si", "Si", "Si", "Si", "C", "C", "C", "C", "C", "C", "C", "Si", "Si", "Si", "Si", "Si", "Si", "Si", "C", "C", "C", "C", "C", "C", "C", "Si", "Si", "Si", "Si", "Si", "Si", "Si", "C", "C", "C", "C", "C", "C", "C", "Si", "Si", "Si", "Si", "Si", "Si", "Si", "C", "C", "C", "C", "C", "C", "C", "Si", "Si", "Si", "Si", "Si", "Si", "Si", "Pd", "Pd", "Pd", "Pd", "Pd", "Pd", "Pd", "Si", "Pd", "Pd", "Pd", "Pd", "Pd", "Pd", "Pd", "Pd", "Pd", "Pd", "Pd", "Pd", "Pd", "Pd", "Pd", "Pd", "Pd", "Pd", "Pd", "Pd", "Pd", "Pd", "Pd", "Pd", "Pd", "Pd", "Pd"], "cartesian_positions_angstrom": [[-0.755, 0.962, -15.19], [1.303, 2.798, -15.173], [0.854, 5.492, -15.152], [3.412, 4.485, -15.111], [-5.873, 2.805, -15.096], [-1.218, 3.691, -15.113], [-1.731, 6.313, -15.08], [-3.263, 1.892, -15.055], [-3.799, 4.497, -14.996], [-0.272, 2.261, -13.328], [1.851, 4.396, -13.282], [-0.363, 5.224, -12.736], [-7.478, 2.597, -12.728], [-3.148, 5.852, -12.699], [-4.761, 2.079, -12.685], [3.606, 5.789, -12.644], [2.024, 2.091, -12.626], [-2.25, 3.215, -12.574], [-3.078, 5.359, -10.43], [-4.632, 2.649, -10.434], [-0.014, 5.33, -10.43], [-1.522, 7.988, -10.408], [3.099, 5.356, -10.398], [-1.568, 2.692, -10.395], [1.571, 2.635, -10.383], [0.01, 3.538, -9.808], [-3.107, 3.574, -9.769], [1.535, 6.2, -9.773], [3.076, 3.578, -9.764], [-1.518, 0.913, -9.762], [-1.538, 6.217, -9.749], [-6.146, 3.538, -9.733], [0.003, 3.549, -7.889], [1.536, 6.214, -7.877], [-3.085, 3.559, -7.872], [3.076, 3.561, -7.87], [-1.536, 6.217, -7.866], [-1.532, 0.897, -7.866], [-6.148, 3.55, -7.855], [-1.537, 4.436, -7.258], [-3.079, 1.78, -7.256], [1.533, 4.441, -7.254], [4.615, 4.446, -7.249], [0.003, 1.781, -7.246], [-4.614, 4.448, -7.244], [0.002, 7.101, -7.241], [-0.0, 1.781, -5.352], [1.536, 4.441, -5.356], [-4.613, 4.445, -5.351], [4.614, 4.444, -5.353], [-3.078, 1.779, -5.356], [-1.537, 4.439, -5.358], [0.0, 7.103, -5.35], [-6.152, 3.554, -4.719], [3.076, 3.556, -4.719], [-3.076, 3.554, -4.721], [-1.54, 6.215, -4.721], [-1.539, 0.892, -4.72], [-0.0, 3.555, -4.719], [1.538, 6.216, -4.72], [-6.152, 3.552, -2.832], [3.076, 3.552, -2.832], [-3.076, 3.552, -2.832], [-1.538, 6.215, -2.832], [-1.538, 0.888, -2.832], [0.0, 3.552, -2.832], [1.538, 6.215, -2.832], [-4.614, 2.664, -2.209], [-3.076, 5.327, -2.209], [-1.538, 2.664, -2.209], [0.0, 5.327, -2.209], [0.0, 0.0, -2.209], [1.538, 2.664, -2.209], [3.076, 5.327, -2.209], [-4.614, 2.664, -0.315], [-3.076, 5.327, -0.315], [-1.538, 2.664, -0.315], [0.0, 5.327, -0.315], [0.0, 0.0, -0.315], [1.538, 2.664, -0.315], [3.076, 5.327, -0.315], [-6.152, 3.552, 0.315], [3.076, 3.552, 0.315], [-3.076, 3.552, 0.315], [-1.538, 6.215, 0.315], [-1.538, 0.888, 0.315], [0.0, 3.552, 0.315], [1.538, 6.215, 0.315], [-6.152, 3.552, 2.203], [3.076, 3.552, 2.203], [-3.076, 3.552, 2.203], [-1.538, 6.215, 2.203], [-1.538, 0.888, 2.203], [0.0, 3.552, 2.203], [1.538, 6.215, 2.203], [0.0, 1.776, 2.826], [1.538, 4.44, 2.826], [-4.614, 4.44, 2.826], [4.614, 4.44, 2.826], [-3.076, 1.776, 2.826], [-1.538, 4.44, 2.826], [0.0, 7.103, 2.826], [-0.002, 1.771, 4.708], [1.538, 4.441, 4.717], [-4.617, 4.442, 4.708], [4.611, 4.437, 4.717], [-3.073, 1.774, 4.717], [-1.538, 4.439, 4.711], [0.004, 7.103, 4.708], [-6.152, 3.55, 5.332], [3.071, 3.553, 5.368], [-3.08, 3.554, 5.35], [-1.533, 6.216, 5.351], [-1.538, 0.882, 5.369], [-0.001, 3.546, 5.351], [1.542, 6.217, 5.368], [-6.153, 3.549, 7.2], [-1.522, 6.226, 7.224], [-3.097, 3.557, 7.223], [0.003, 3.528, 7.224], [1.548, 6.222, 7.254], [-1.535, 0.872, 7.255], [3.062, 3.554, 7.254], [-3.064, 5.341, 7.846], [0.008, 5.307, 7.848], [-1.559, 2.665, 7.847], [1.532, 2.645, 7.871], [-4.625, 2.674, 7.871], [-7.673, 2.663, 7.873], [3.075, 5.325, 7.916], [-2.934, 5.446, 9.684], [-1.718, 2.726, 9.684], [0.038, 5.146, 9.687], [-4.864, 2.841, 9.759], [1.504, 2.354, 9.761], [-7.406, 2.785, 9.761], [3.076, 5.324, 9.806], [1.551, 4.239, 11.164], [4.777, 4.543, 11.162], [-3.253, 1.857, 11.163], [-1.537, 4.44, 11.23], [-4.343, 4.677, 11.323], [-0.353, 1.88, 11.319], [0.081, 6.746, 11.33], [-6.153, 3.555, 12.425], [-2.574, 5.641, 13.594], [0.0, 4.747, 13.594], [-2.063, 2.965, 13.586], [4.596, 5.67, 13.655], [2.592, 3.848, 13.67], [2.014, 6.499, 13.666], [0.461, 2.169, 13.925], [-4.524, 3.86, 13.941], [-0.575, 7.327, 13.94], [-2.097, 7.111, 16.108], [3.062, 5.331, 16.013], [-4.11, 5.361, 16.128], [0.52, 6.205, 16.111], [1.025, 3.581, 16.106], [-6.165, 3.564, 16.193], [-1.554, 4.45, 15.961], [-1.065, 1.777, 16.079], [-3.585, 2.65, 16.101], [4.073, 4.147, 18.434], [1.537, 5.022, 18.402], [2.038, 2.373, 18.473], [-1.048, 5.921, 18.353], [-0.536, 3.259, 18.343], [-0.029, 0.601, 18.422], [-3.087, 4.149, 18.376], [-2.579, 1.454, 18.368], [-5.123, 2.368, 18.425]]}, "structure_relaxed_in_r2scan": {"lattice_angstrom": [[6.152, 5.327, 0.0], [-7.689, 2.664, 0.0], [-1.3, 1.947, 35.835]], "species": ["Pd", "Pd", "Pd", "Pd", "Pd", "Pd", "Pd", "Pd", "Pd", "Si", "Si", "Pd", "Pd", "Pd", "Pd", "Pd", "Pd", "Pd", "Si", "Si", "Si", "Si", "Si", "Si", "Si", "C", "C", "C", "C", "C", "C", "C", "Si", "Si", "Si", "Si", "Si", "Si", "Si", "C", "C", "C", "C", "C", "C", "C", "Si", "Si", "Si", "Si", "Si", "Si", "Si", "C", "C", "C", "C", "C", "C", "C", "Si", "Si", "Si", "Si", "Si", "Si", "Si", "C", "C", "C", "C", "C", "C", "C", "Si", "Si", "Si", "Si", "Si", "Si", "Si", "C", "C", "C", "C", "C", "C", "C", "Si", "Si", "Si", "Si", "Si", "Si", "Si", "C", "C", "C", "C", "C", "C", "C", "Si", "Si", "Si", "Si", "Si", "Si", "Si", "C", "C", "C", "C", "C", "C", "C", "Si", "Si", "Si", "Si", "Si", "Si", "Si", "C", "C", "C", "C", "C", "C", "C", "Si", "Si", "Si", "Si", "Si", "Si", "Si", "Pd", "Pd", "Pd", "Pd", "Pd", "Pd", "Pd", "Si", "Pd", "Pd", "Pd", "Pd", "Pd", "Pd", "Pd", "Pd", "Pd", "Pd", "Pd", "Pd", "Pd", "Pd", "Pd", "Pd", "Pd", "Pd", "Pd", "Pd", "Pd", "Pd", "Pd", "Pd", "Pd", "Pd", "Pd"], "cartesian_positions_angstrom": [[-0.733, 0.976, -15.179], [1.325, 2.819, -15.177], [0.868, 5.522, -15.123], [3.431, 4.5, -15.096], [-5.856, 2.833, -15.068], [-1.201, 3.697, -15.1], [-1.712, 6.328, -15.061], [-3.245, 1.903, -15.029], [-3.779, 4.503, -14.968], [-0.293, 2.29, -13.311], [1.831, 4.398, -13.261], [-0.4, 5.211, -12.729], [-7.503, 2.61, -12.737], [-3.187, 5.87, -12.718], [-4.798, 2.046, -12.689], [3.599, 5.785, -12.635], [2.007, 2.088, -12.629], [-2.287, 3.215, -12.565], [-3.08, 5.355, -10.449], [-4.63, 2.646, -10.441], [-0.012, 5.322, -10.433], [-1.527, 7.984, -10.415], [3.096, 5.348, -10.399], [-1.562, 2.68, -10.399], [1.57, 2.632, -10.392], [0.011, 3.532, -9.802], [-3.104, 3.57, -9.775], [1.534, 6.198, -9.772], [3.077, 3.572, -9.756], [-1.517, 0.905, -9.756], [-1.537, 6.213, -9.753], [-6.146, 3.531, -9.733], [0.007, 3.544, -7.893], [1.535, 6.21, -7.882], [-3.084, 3.558, -7.881], [3.078, 3.56, -7.874], [-1.535, 6.215, -7.874], [-1.529, 0.894, -7.869], [-6.146, 3.543, -7.859], [-1.534, 4.433, -7.256], [-3.077, 1.778, -7.253], [1.536, 4.438, -7.245], [4.617, 4.444, -7.241], [0.007, 1.778, -7.238], [-4.613, 4.446, -7.239], [0.004, 7.097, -7.234], [0.002, 1.778, -5.352], [1.537, 4.439, -5.355], [-4.612, 4.442, -5.352], [4.615, 4.441, -5.353], [-3.076, 1.777, -5.359], [-1.536, 4.437, -5.36], [0.002, 7.101, -5.35], [-6.15, 3.551, -4.714], [3.076, 3.553, -4.715], [-3.075, 3.552, -4.717], [-1.538, 6.213, -4.716], [-1.538, 0.89, -4.716], [-0.0, 3.552, -4.715], [1.54, 6.215, -4.715], [-6.152, 3.552, -2.832], [3.076, 3.552, -2.832], [-3.076, 3.552, -2.832], [-1.538, 6.215, -2.832], [-1.538, 0.888, -2.832], [0.0, 3.552, -2.832], [1.538, 6.215, -2.832], [-4.614, 2.664, -2.209], [-3.076, 5.327, -2.209], [-1.538, 2.664, -2.209], [0.0, 5.327, -2.209], [0.0, 0.0, -2.209], [1.538, 2.664, -2.209], [3.076, 5.327, -2.209], [-4.614, 2.664, -0.315], [-3.076, 5.327, -0.315], [-1.538, 2.664, -0.315], [0.0, 5.327, -0.315], [0.0, 0.0, -0.315], [1.538, 2.664, -0.315], [3.076, 5.327, -0.315], [-6.152, 3.552, 0.315], [3.076, 3.552, 0.315], [-3.076, 3.552, 0.315], [-1.538, 6.215, 0.315], [-1.538, 0.888, 0.315], [0.0, 3.552, 0.315], [1.538, 6.215, 0.315], [-6.152, 3.552, 2.203], [3.076, 3.552, 2.203], [-3.076, 3.552, 2.203], [-1.538, 6.215, 2.203], [-1.538, 0.888, 2.203], [0.0, 3.552, 2.203], [1.538, 6.215, 2.203], [0.0, 1.776, 2.826], [1.538, 4.44, 2.826], [-4.614, 4.44, 2.826], [4.614, 4.44, 2.826], [-3.076, 1.776, 2.826], [-1.538, 4.44, 2.826], [0.0, 7.103, 2.826], [-0.004, 1.772, 4.714], [1.537, 4.442, 4.724], [-4.617, 4.446, 4.714], [4.611, 4.44, 4.722], [-3.076, 1.776, 4.722], [-1.539, 4.44, 4.716], [0.004, 7.104, 4.714], [-6.152, 3.553, 5.327], [3.071, 3.556, 5.366], [-3.081, 3.557, 5.345], [-1.533, 6.217, 5.345], [-1.54, 0.886, 5.364], [-0.004, 3.547, 5.347], [1.54, 6.218, 5.367], [-6.156, 3.55, 7.2], [-1.531, 6.228, 7.224], [-3.099, 3.554, 7.224], [-0.001, 3.531, 7.227], [1.547, 6.226, 7.264], [-1.538, 0.871, 7.26], [3.057, 3.554, 7.263], [-3.07, 5.339, 7.842], [0.001, 5.31, 7.844], [-1.562, 2.663, 7.844], [1.524, 2.643, 7.864], [-4.63, 2.68, 7.864], [-7.673, 2.664, 7.86], [3.073, 5.325, 7.918], [-2.93, 5.42, 9.688], [-1.732, 2.716, 9.689], [-0.001, 5.155, 9.687], [-4.872, 2.868, 9.754], [1.482, 2.344, 9.753], [-7.398, 2.775, 9.748], [3.092, 5.335, 9.816], [1.53, 4.27, 11.15], [4.782, 4.519, 11.159], [-3.265, 1.872, 11.169], [-1.545, 4.42, 11.254], [-4.395, 4.71, 11.32], [-0.346, 1.853, 11.309], [0.088, 6.756, 11.325], [-6.156, 3.543, 12.429], [-2.578, 5.641, 13.598], [-0.006, 4.738, 13.624], [-2.07, 2.958, 13.594], [4.586, 5.66, 13.653], [2.58, 3.845, 13.645], [2.007, 6.489, 13.67], [0.463, 2.155, 13.938], [-4.543, 3.854, 13.958], [-0.572, 7.327, 13.954], [-2.11, 7.114, 16.112], [3.055, 5.319, 15.998], [-4.118, 5.355, 16.139], [0.514, 6.198, 16.13], [1.021, 3.574, 16.113], [-6.168, 3.555, 16.219], [-1.563, 4.446, 15.97], [-1.071, 1.772, 16.087], [-3.591, 2.637, 16.106], [4.113, 4.154, 18.45], [1.584, 5.019, 18.419], [2.08, 2.375, 18.493], [-1.011, 5.935, 18.364], [-0.49, 3.265, 18.357], [0.014, 0.608, 18.448], [-3.047, 4.153, 18.392], [-2.537, 1.46, 18.379], [-5.08, 2.367, 18.449]]}}, {"contact_face": "(100)", "contact_strains_percent": [-2.6, -3.6], "area_angstrom2": 57.4, "formula": "C56Pd54Si66", "electron_barrier_eV": 0.97, "hole_barrier_eV": 2.16, "interface_energy_J_per_m2": -0.24, "rough_electron_barrier_at_the_opposite_face_eV": 1.68, "k_mesh": [6, 4, 1], "largest_force_eV_per_angstrom": 0.055, "relaxation_settled": true, "thickest_mixed_layer_angstrom": 1.4, "contact_atoms": 54, "contact_atoms_over_3.6_angstrom_from_the_semiconductors": 28, "structure_from_the_learned_potential": {"lattice_angstrom": [[4.614, 2.664, 0.0], [-7.689, 7.991, 0.0], [1.887, 1.087, 36.919]], "species": ["Pd", "Pd", "Pd", "Pd", "Pd", "Pd", "Pd", "Pd", "Si", "Si", "Pd", "Pd", "Pd", "Pd", "Pd", "Pd", "Pd", "Si", "Si", "Si", "Si", "Si", "Si", "Si", "C", "C", "C", "C", "C", "C", "C", "Si", "Si", "Si", "Si", "Si", "Si", "Si", "C", "C", "C", "C", "C", "C", "C", "Si", "Si", "Si", "Si", "Si", "Si", "Si", "C", "C", "C", "C", "C", "C", "C", "Si", "Si", "Si", "Si", "Si", "Si", "Si", "C", "C", "C", "C", "C", "C", "C", "Si", "Si", "Si", "Si", "Si", "Si", "Si", "C", "C", "C", "C", "C", "C", "C", "Si", "Si", "Si", "Si", "Si", "Si", "Si", "C", "C", "C", "C", "C", "C", "C", "Si", "Si", "Si", "Si", "Si", "Si", "Si", "C", "C", "C", "C", "C", "C", "C", "Si", "Si", "Si", "Si", "Si", "Si", "Si", "C", "C", "C", "C", "C", "C", "C", "Si", "Si", "Si", "Si", "Si", "Si", "Si", "Pd", "Pd", "Pd", "Pd", "Pd", "Pd", "Pd", "Si", "Pd", "Pd", "Pd", "Pd", "Pd", "Pd", "Pd", "Pd", "Pd", "Pd", "Pd", "Pd", "Pd", "Pd", "Pd", "Pd", "Pd", "Pd", "Pd", "Pd", "Pd", "Pd", "Pd", "Pd", "Pd", "Pd", "Pd", "Pd", "Pd", "Pd", "Pd", "Pd"], "cartesian_positions_angstrom": [[-5.847, 6.214, -15.226], [1.674, 4.323, -15.085], [-1.803, 5.314, -15.102], [-6.974, 8.618, -15.227], [-4.672, 9.873, -15.173], [0.43, 6.733, -15.017], [-0.572, 2.948, -15.048], [-3.458, 7.455, -15.058], [3.534, 3.566, -13.668], [-4.774, 6.65, -13.257], [-1.999, 2.779, -12.675], [-3.108, 5.183, -12.72], [-0.215, 5.094, -12.77], [1.291, 2.684, -12.792], [-1.675, 7.58, -12.724], [-4.321, 8.792, -12.591], [-6.915, 7.864, -12.603], [-1.553, 2.67, -10.405], [-3.075, 5.334, -10.405], [-0.013, 5.318, -10.454], [1.533, 2.657, -10.45], [-1.543, 7.978, -10.412], [-4.608, 8.041, -10.378], [-7.646, 7.976, -10.376], [-3.098, 3.551, -9.766], [3.088, 3.542, -9.814], [-4.62, 6.239, -9.8], [-0.003, 3.546, -9.785], [-1.534, 6.209, -9.757], [-3.054, 8.874, -9.722], [1.547, 0.909, -9.723], [-3.082, 3.554, -7.875], [0.0, 3.552, -7.886], [-1.536, 6.216, -7.871], [-4.615, 6.224, -7.887], [3.078, 3.551, -7.895], [-3.068, 8.88, -7.845], [1.541, 0.897, -7.85], [1.539, 4.438, -7.262], [-0.002, 7.111, -7.253], [-1.538, 4.438, -7.256], [-3.076, 7.1, -7.246], [-0.006, 1.78, -7.253], [3.081, 1.785, -7.242], [-6.144, 7.109, -7.239], [-0.003, 1.78, -5.356], [-6.147, 7.106, -5.348], [-4.612, 9.773, -5.35], [0.001, 7.107, -5.356], [-3.076, 7.101, -5.352], [1.539, 4.44, -5.361], [-1.536, 4.44, -5.358], [1.537, 0.892, -4.72], [-4.612, 6.216, -4.716], [-3.075, 8.88, -4.72], [-3.075, 3.552, -4.724], [-1.536, 6.215, -4.721], [3.075, 3.556, -4.719], [0.001, 3.554, -4.722], [1.538, 0.888, -2.832], [-4.614, 6.215, -2.832], [-3.076, 8.879, -2.832], [-3.076, 3.552, -2.832], [-1.538, 6.215, -2.832], [3.076, 3.552, -2.832], [0.0, 3.552, -2.832], [-4.614, 7.991, -2.209], [-3.076, 5.327, -2.209], [-1.538, 7.991, -2.209], [-1.538, 2.664, -2.209], [0.0, 5.327, -2.209], [0.0, 0.0, -2.209], [1.538, 2.664, -2.209], [-4.614, 7.991, -0.315], [-3.076, 5.327, -0.315], [-1.538, 7.991, -0.315], [-1.538, 2.664, -0.315], [0.0, 5.327, -0.315], [0.0, 0.0, -0.315], [1.538, 2.664, -0.315], [1.538, 0.888, 0.315], [-4.614, 6.215, 0.315], [-3.076, 8.879, 0.315], [-3.076, 3.552, 0.315], [-1.538, 6.215, 0.315], [3.076, 3.552, 0.315], [0.0, 3.552, 0.315], [1.538, 0.888, 2.203], [-4.614, 6.215, 2.203], [-3.076, 8.879, 2.203], [-3.076, 3.552, 2.203], [-1.538, 6.215, 2.203], [3.076, 3.552, 2.203], [0.0, 3.552, 2.203], [0.0, 1.776, 2.826], [-6.152, 7.103, 2.826], [-4.614, 9.767, 2.826], [0.0, 7.103, 2.826], [-3.076, 7.103, 2.826], [1.538, 4.44, 2.826], [-1.538, 4.44, 2.826], [-0.001, 1.775, 4.73], [-6.152, 7.106, 4.713], [-4.618, 9.769, 4.718], [0.005, 7.1, 4.708], [-3.076, 7.108, 4.709], [1.538, 4.435, 4.718], [-1.534, 4.438, 4.713], [1.54, 0.885, 5.371], [-4.612, 6.212, 5.342], [-3.078, 8.886, 5.347], [-3.07, 3.546, 5.35], [-1.537, 6.217, 5.342], [3.07, 3.548, 5.37], [-0.0, 3.555, 5.374], [-1.539, 6.224, 7.213], [-4.609, 6.207, 7.214], [-3.064, 3.542, 7.226], [-3.083, 8.888, 7.224], [3.065, 3.543, 7.259], [-6.15, 8.866, 7.264], [-0.004, 3.558, 7.267], [-3.062, 5.317, 7.835], [-1.541, 8.003, 7.838], [-4.594, 7.968, 7.864], [-0.003, 5.361, 7.873], [-1.542, 2.657, 7.89], [4.604, 2.657, 7.891], [1.529, 2.655, 7.903], [-4.254, 7.759, 9.715], [-3.18, 5.228, 9.702], [-1.767, 7.938, 9.699], [0.01, 5.722, 9.727], [-1.293, 2.486, 9.766], [-0.031, 0.292, 9.766], [1.216, 2.463, 9.774], [-5.844, 8.533, 11.207], [-2.853, 3.453, 11.253], [-0.118, 3.966, 11.216], [-4.758, 5.966, 11.215], [2.753, 3.362, 11.288], [-3.081, 9.131, 11.279], [-1.749, 6.21, 11.242], [0.793, 2.208, 12.546], [-3.768, 7.3, 13.422], [-0.102, 6.394, 13.446], [-1.167, 2.718, 13.537], [0.25, 0.261, 13.549], [-1.486, 8.64, 13.562], [-2.416, 5.036, 13.573], [2.669, 1.612, 13.656], [1.218, 4.13, 13.664], [3.059, 3.523, 15.65], [-2.887, 3.235, 15.658], [-4.254, 5.509, 15.583], [-5.596, 7.805, 15.621], [0.737, 2.183, 15.616], [-0.583, 4.559, 15.635], [-1.945, 6.837, 15.591], [-3.28, 9.131, 15.651], [-1.05, 2.717, 17.685], [-2.387, 5.04, 17.687], [-3.793, 7.303, 17.671], [2.559, 1.675, 17.656], [1.253, 4.044, 17.68], [-0.084, 6.362, 17.692], [-1.478, 8.634, 17.666], [0.254, 0.346, 17.656], [-0.518, 4.569, 19.788], [-1.938, 6.826, 19.743], [-3.321, 9.132, 19.682], [3.072, 3.54, 19.705], [-2.816, 3.232, 19.755], [-4.249, 5.486, 19.73], [-5.656, 7.806, 19.672], [0.754, 2.213, 19.707]]}, "structure_relaxed_in_r2scan": {"lattice_angstrom": [[4.614, 2.664, 0.0], [-7.689, 7.991, 0.0], [1.93, 1.108, 36.971]], "species": ["Pd", "Pd", "Pd", "Pd", "Pd", "Pd", "Pd", "Pd", "Si", "Si", "Pd", "Pd", "Pd", "Pd", "Pd", "Pd", "Pd", "Si", "Si", "Si", "Si", "Si", "Si", "Si", "C", "C", "C", "C", "C", "C", "C", "Si", "Si", "Si", "Si", "Si", "Si", "Si", "C", "C", "C", "C", "C", "C", "C", "Si", "Si", "Si", "Si", "Si", "Si", "Si", "C", "C", "C", "C", "C", "C", "C", "Si", "Si", "Si", "Si", "Si", "Si", "Si", "C", "C", "C", "C", "C", "C", "C", "Si", "Si", "Si", "Si", "Si", "Si", "Si", "C", "C", "C", "C", "C", "C", "C", "Si", "Si", "Si", "Si", "Si", "Si", "Si", "C", "C", "C", "C", "C", "C", "C", "Si", "Si", "Si", "Si", "Si", "Si", "Si", "C", "C", "C", "C", "C", "C", "C", "Si", "Si", "Si", "Si", "Si", "Si", "Si", "C", "C", "C", "C", "C", "C", "C", "Si", "Si", "Si", "Si", "Si", "Si", "Si", "Pd", "Pd", "Pd", "Pd", "Pd", "Pd", "Pd", "Si", "Pd", "Pd", "Pd", "Pd", "Pd", "Pd", "Pd", "Pd", "Pd", "Pd", "Pd", "Pd", "Pd", "Pd", "Pd", "Pd", "Pd", "Pd", "Pd", "Pd", "Pd", "Pd", "Pd", "Pd", "Pd", "Pd", "Pd", "Pd", "Pd", "Pd", "Pd", "Pd"], "cartesian_positions_angstrom": [[-5.799, 6.209, -15.192], [1.659, 4.292, -15.078], [-1.849, 5.291, -15.07], [-7.038, 8.574, -15.236], [-4.743, 9.854, -15.153], [0.408, 6.673, -14.978], [-0.595, 2.928, -14.986], [-3.432, 7.479, -15.019], [3.539, 3.519, -13.608], [-4.778, 6.717, -13.199], [-2.1, 2.73, -12.663], [-3.142, 5.182, -12.725], [-0.269, 4.99, -12.771], [1.359, 2.713, -12.767], [-1.55, 7.508, -12.731], [-4.165, 8.844, -12.554], [-6.807, 7.988, -12.583], [-1.556, 2.67, -10.412], [-3.084, 5.338, -10.416], [-0.014, 5.311, -10.465], [1.54, 2.656, -10.43], [-1.541, 7.983, -10.422], [-4.624, 8.04, -10.38], [-7.645, 7.978, -10.387], [-3.102, 3.553, -9.774], [3.091, 3.544, -9.804], [-4.624, 6.241, -9.793], [-0.003, 3.542, -9.784], [-1.535, 6.209, -9.769], [-3.058, 8.873, -9.728], [1.542, 0.912, -9.704], [-3.086, 3.554, -7.882], [-0.002, 3.549, -7.885], [-1.536, 6.216, -7.879], [-4.618, 6.226, -7.887], [3.082, 3.55, -7.891], [-3.07, 8.878, -7.849], [1.538, 0.898, -7.84], [1.538, 4.438, -7.261], [-0.004, 7.112, -7.253], [-1.54, 4.438, -7.256], [-3.076, 7.099, -7.245], [-0.007, 1.781, -7.241], [3.082, 1.784, -7.234], [-6.148, 7.108, -7.232], [-0.005, 1.779, -5.351], [-6.149, 7.104, -5.346], [-4.611, 9.772, -5.347], [-0.001, 7.106, -5.357], [-3.076, 7.1, -5.353], [1.538, 4.44, -5.361], [-1.538, 4.44, -5.359], [1.537, 0.891, -4.717], [-4.613, 6.215, -4.715], [-3.075, 8.878, -4.716], [-3.076, 3.552, -4.723], [-1.537, 6.215, -4.721], [3.074, 3.555, -4.716], [-0.0, 3.554, -4.72], [1.538, 0.888, -2.832], [-4.614, 6.215, -2.832], [-3.076, 8.879, -2.832], [-3.076, 3.552, -2.832], [-1.538, 6.215, -2.832], [3.076, 3.552, -2.832], [0.0, 3.552, -2.832], [-4.614, 7.991, -2.209], [-3.076, 5.327, -2.209], [-1.538, 7.991, -2.209], [-1.538, 2.664, -2.209], [0.0, 5.327, -2.209], [0.0, 0.0, -2.209], [1.538, 2.664, -2.209], [-4.614, 7.991, -0.315], [-3.076, 5.327, -0.315], [-1.538, 7.991, -0.315], [-1.538, 2.664, -0.315], [0.0, 5.327, -0.315], [0.0, 0.0, -0.315], [1.538, 2.664, -0.315], [1.538, 0.888, 0.315], [-4.614, 6.215, 0.315], [-3.076, 8.879, 0.315], [-3.076, 3.552, 0.315], [-1.538, 6.215, 0.315], [3.076, 3.552, 0.315], [0.0, 3.552, 0.315], [1.538, 0.888, 2.203], [-4.614, 6.215, 2.203], [-3.076, 8.879, 2.203], [-3.076, 3.552, 2.203], [-1.538, 6.215, 2.203], [3.076, 3.552, 2.203], [0.0, 3.552, 2.203], [0.0, 1.776, 2.826], [-6.152, 7.103, 2.826], [-4.614, 9.767, 2.826], [0.0, 7.103, 2.826], [-3.076, 7.103, 2.826], [1.538, 4.44, 2.826], [-1.538, 4.44, 2.826], [-0.006, 1.774, 4.727], [-6.156, 7.105, 4.715], [-4.622, 9.768, 4.718], [0.001, 7.102, 4.711], [-3.081, 7.108, 4.712], [1.533, 4.438, 4.719], [-1.541, 4.439, 4.715], [1.534, 0.885, 5.362], [-4.617, 6.213, 5.34], [-3.082, 8.885, 5.344], [-3.076, 3.549, 5.351], [-1.54, 6.219, 5.337], [3.065, 3.548, 5.36], [-0.007, 3.556, 5.363], [-1.545, 6.231, 7.21], [-4.616, 6.212, 7.217], [-3.066, 3.552, 7.235], [-3.089, 8.888, 7.225], [3.055, 3.543, 7.251], [-6.162, 8.868, 7.256], [-0.011, 3.552, 7.254], [-3.068, 5.326, 7.837], [-1.548, 8.003, 7.839], [-4.607, 7.975, 7.852], [-0.006, 5.358, 7.861], [-1.549, 2.656, 7.876], [4.59, 2.662, 7.881], [1.515, 2.654, 7.892], [-4.26, 7.761, 9.696], [-3.103, 5.44, 9.709], [-1.809, 7.916, 9.701], [0.032, 5.578, 9.712], [-1.36, 2.502, 9.754], [-0.058, 0.292, 9.759], [1.205, 2.45, 9.76], [-5.865, 8.544, 11.186], [-2.937, 3.574, 11.184], [-0.137, 3.877, 11.223], [-4.787, 5.988, 11.203], [2.739, 3.394, 11.264], [-3.1, 9.13, 11.28], [-1.584, 6.213, 11.281], [0.833, 2.19, 12.61], [-3.727, 7.274, 13.42], [-0.053, 6.408, 13.52], [-1.148, 2.709, 13.556], [0.275, 0.234, 13.572], [-1.449, 8.632, 13.576], [-2.356, 5.043, 13.584], [2.702, 1.566, 13.679], [1.227, 4.132, 13.684], [3.08, 3.504, 15.674], [-2.85, 3.22, 15.686], [-4.2, 5.517, 15.629], [-5.57, 7.786, 15.662], [0.76, 2.167, 15.643], [-0.56, 4.555, 15.675], [-1.901, 6.852, 15.638], [-3.258, 9.128, 15.693], [-1.032, 2.705, 17.726], [-2.356, 5.038, 17.744], [-3.752, 7.306, 17.729], [2.571, 1.661, 17.712], [1.268, 4.032, 17.717], [-0.053, 6.361, 17.739], [-1.437, 8.64, 17.731], [0.27, 0.336, 17.71], [-0.502, 4.561, 19.846], [-1.892, 6.833, 19.826], [-3.292, 9.142, 19.75], [3.068, 3.535, 19.763], [-2.805, 3.215, 19.819], [-4.204, 5.493, 19.803], [-5.623, 7.799, 19.756], [0.754, 2.206, 19.766]]}}], "notes_on_the_results": {"notes": ["in 1 of its 3 cells the two crystals have mixed, so the interface isn't abrupt: the barrier there is that of the mixed layer found, and not of the contact's own crystal and face, and the interface energy includes the heat of that reaction, as far as this thin cell and short search let it go", "the search could add or remove atoms at the chemical potentials given, as if from a reservoir, and the interface energy includes what that gained; had the two crystals been their only source, with pure elements left over, the same cells would give 0.13 J/m², or less if those elements reacted in turn", "in cell 1 the thin contact has sheared, changed its structure or lost its order, as most atoms in its middle have left its crystal's sites, and the interface energy includes what that gained"]}, "run_times": ["structure search with the learned potential PET-MAD, 6 runs (77 to 176 atoms): 376 to 1,173 s each on 16 vCPUs (AMD EPYC).", "r²SCAN relaxation in our DFT code, 3 runs (77 to 176 atoms): 342 to 369 s each on 16 vCPUs (AMD EPYC, Intel Xeon).", "r²SCAN single point in our DFT code (77 atoms): 405 s on 16 vCPUs (Intel Xeon).", "r²SCAN single point in our DFT code, 2 runs (172 to 176 atoms): 274 to 370 s each on 16 vCPUs (AMD EPYC)."]}